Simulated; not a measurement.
{"formula": "C12H15N3S2", "space_group": "Cc", "property": "electric field gradients and quadrupole couplings", "method": {"name": "r²SCAN+rVV10", "program": "dft", "known_error": "In our tests on 74 crystals, 83 quadrupole couplings of various elements lay typically 10% from the measured ones, and within 25% four times in five, though small ones can be far off."}, "notes": ["The gradients are for atoms at rest. Vzz is the tensor's principal value of largest size. A coupling is the size of eQVzz/h, for the isotope's tabulated quadrupole moment Q (Stone, IAEA, INDC(NDS)-0833, 2021). A site's number counts its element's sites in the structure's order.", "Our tests had no ²H, and no ¹⁴N in a molecule. Where water or a CH₃, NH₃ or NH₄ group turns, a measured coupling is an average, and can be far smaller.", "The remaining notes are on the crystal's structure and ground state.", "In a crystal of molecules, the gap in r²SCAN+rVV10 was typically 35 to 45% narrower than by G₀W₀ in our tests."], "values": {"sites": {"C1": {"Vzz_1e21_V_per_m2": -0.31, "asymmetry": 0.34}, "C2": {"Vzz_1e21_V_per_m2": 1.33, "asymmetry": 0.48}, "C3": {"Vzz_1e21_V_per_m2": 1.1, "asymmetry": 0.56}, "C4": {"Vzz_1e21_V_per_m2": 0.43, "asymmetry": 0.51}, "C5": {"Vzz_1e21_V_per_m2": 1.57, "asymmetry": 0.27}, "C6": {"Vzz_1e21_V_per_m2": 1.08, "asymmetry": 0.7}, "C7": {"Vzz_1e21_V_per_m2": 3.53, "asymmetry": 0.13}, "C8": {"Vzz_1e21_V_per_m2": 0.72, "asymmetry": 0.61}, "C9": {"Vzz_1e21_V_per_m2": -2.36, "asymmetry": 0.24}, "C10": {"Vzz_1e21_V_per_m2": -0.48, "asymmetry": 0.58}, "C11": {"Vzz_1e21_V_per_m2": -2.1, "asymmetry": 0.16}, "C12": {"Vzz_1e21_V_per_m2": -0.35, "asymmetry": 0.49}, "H1": {"Vzz_1e21_V_per_m2": 2.7, "asymmetry": 0.02, "isotope": "2H", "quadrupole_coupling_size_MHz": 0.186, "highest_NQR_line_MHz": 0.141}, "H2": {"Vzz_1e21_V_per_m2": 2.79, "asymmetry": 0.02, "isotope": "2H", "quadrupole_coupling_size_MHz": 0.193, "highest_NQR_line_MHz": 0.146}, "H3": {"Vzz_1e21_V_per_m2": 2.71, "asymmetry": 0.07, "isotope": "2H", "quadrupole_coupling_size_MHz": 0.187, "highest_NQR_line_MHz": 0.144}, "H4": {"Vzz_1e21_V_per_m2": 2.84, "asymmetry": 0.02, "isotope": "2H", "quadrupole_coupling_size_MHz": 0.196, "highest_NQR_line_MHz": 0.148}, "H5": {"Vzz_1e21_V_per_m2": 2.68, "asymmetry": 0.03, "isotope": "2H", "quadrupole_coupling_size_MHz": 0.185, "highest_NQR_line_MHz": 0.14}, "H6": {"Vzz_1e21_V_per_m2": 2.74, "asymmetry": 0.06, "isotope": "2H", "quadrupole_coupling_size_MHz": 0.189, "highest_NQR_line_MHz": 0.145}, "H7": {"Vzz_1e21_V_per_m2": 2.71, "asymmetry": 0.03, "isotope": "2H", "quadrupole_coupling_size_MHz": 0.188, "highest_NQR_line_MHz": 0.142}, "H8": {"Vzz_1e21_V_per_m2": 2.7, "asymmetry": 0.03, "isotope": "2H", "quadrupole_coupling_size_MHz": 0.187, "highest_NQR_line_MHz": 0.142}, "H9": {"Vzz_1e21_V_per_m2": 2.76, "asymmetry": 0.1, "isotope": "2H", "quadrupole_coupling_size_MHz": 0.191, "highest_NQR_line_MHz": 0.148}, "H10": {"Vzz_1e21_V_per_m2": 2.95, "asymmetry": 0.09, "isotope": "2H", "quadrupole_coupling_size_MHz": 0.204, "highest_NQR_line_MHz": 0.157}, "H11": {"Vzz_1e21_V_per_m2": 2.69, "asymmetry": 0.02, "isotope": "2H", "quadrupole_coupling_size_MHz": 0.186, "highest_NQR_line_MHz": 0.141}, "H12": {"Vzz_1e21_V_per_m2": 2.69, "asymmetry": 0.03, "isotope": "2H", "quadrupole_coupling_size_MHz": 0.186, "highest_NQR_line_MHz": 0.141}, "H13": {"Vzz_1e21_V_per_m2": 2.73, "asymmetry": 0.03, "isotope": "2H", "quadrupole_coupling_size_MHz": 0.189, "highest_NQR_line_MHz": 0.143}, "H14": {"Vzz_1e21_V_per_m2": 2.73, "asymmetry": 0.03, "isotope": "2H", "quadrupole_coupling_size_MHz": 0.189, "highest_NQR_line_MHz": 0.143}, "H15": {"Vzz_1e21_V_per_m2": 2.76, "asymmetry": 0.03, "isotope": "2H", "quadrupole_coupling_size_MHz": 0.191, "highest_NQR_line_MHz": 0.144}, "N1": {"Vzz_1e21_V_per_m2": -8.04, "asymmetry": 0.01, "Vzz_axis": "at 87° to its shortest bond (to C)", "isotope": "14N", "quadrupole_coupling_size_MHz": 3.97, "highest_NQR_line_MHz": 2.98}, "N2": {"Vzz_1e21_V_per_m2": -7.75, "asymmetry": 0.04, "Vzz_axis": "at 55° to its shortest bond (to C)", "isotope": "14N", "quadrupole_coupling_size_MHz": 3.83, "highest_NQR_line_MHz": 2.91}, "N3": {"Vzz_1e21_V_per_m2": -7.81, "asymmetry": 0.04, "Vzz_axis": "at 54° to its shortest bond (to C)", "isotope": "14N", "quadrupole_coupling_size_MHz": 3.86, "highest_NQR_line_MHz": 2.93}, "S1": {"Vzz_1e21_V_per_m2": 17.2, "asymmetry": 0.64, "isotope": "33S", "quadrupole_coupling_size_MHz": 28.9, "highest_NQR_line_MHz": 15.4}, "S2": {"Vzz_1e21_V_per_m2": 17.1, "asymmetry": 0.51, "isotope": "33S", "quadrupole_coupling_size_MHz": 28.7, "highest_NQR_line_MHz": 15.0}}}, "structure": {"cell": {"a": 11.293, "b": 11.776, "c": 9.676, "beta": 108.08}, "sites": [["C", "4a", 0, 0.0062, 0], ["C", "4a", 0.002, 0.4217, 0.4792], ["C", "4a", 0.0162, 0.3628, 0.6097], ["C", "4a", 0.051, 0.0904, 0.1234], ["C", "4a", 0.0919, 0.3766, 0.421], ["C", "4a", 0.1563, 0.2931, 0.5196], ["C", "4a", 0.1623, 0.2178, 0.7673], ["C", "4a", 0.2243, 0.2918, 0.8992], ["C", "4a", 0.2574, 0.2736, 0.3648], ["C", "4a", 0.3351, 0.3589, 0.8851], ["C", "4a", 0.3676, 0.0261, 0.1205], ["C", "4a", 0.3906, 0.437, 0.0145], ["H", "4a", 0.0739, 0.0516, 0.4919], ["H", "4a", 0.0863, 0.0475, 0.2286], ["H", "4a", 0.0881, 0.1668, 0.7864], ["H", "4a", 0.1274, 0.1403, 0.108], ["H", "4a", 0.1546, 0.3494, 0.918], ["H", "4a", 0.2301, 0.1601, 0.7459], ["H", "4a", 0.2546, 0.2357, 0.994], ["H", "4a", 0.3063, 0.4103, 0.7857], ["H", "4a", 0.3234, 0.2405, 0.3141], ["H", "4a", 0.297, 0.0123, 0.6591], ["H", "4a", 0.3182, 0.4949, 0.0264], ["H", "4a", 0.4066, 0.3002, 0.8728], ["H", "4a", 0.4199, 0.3864, 0.1147], ["H", "4a", 0.469, 0.448, 0.3962], ["H", "4a", 0.4788, 0.35, 0.6305], ["N", "4a", 0.1101, 0.2838, 0.635], ["N", "4a", 0.248, 0.2357, 0.4884], ["N", "4a", 0.4406, 0.109, 0.1883], ["S", "4a", 0.1532, 0.3799, 0.2795], ["S", "4a", 0.388, 0.0218, 0.4605]], "relaxed_in": "r²SCAN+rVV10", "starting_structure": "a measured one from the Crystallography Open Database"}, "ground_state": {"method": "r²SCAN+rVV10", "program": "dft", "energy_above_hull_meV_per_atom": 192, "magnetic_order": "none"}, "notes_on_the_results": {"notes": ["By Löwdin's projections, N1's p orbital along the axis of Vzz holds 1.55 electrons, and the two across it 1.18 each on average; N2's p orbital along the axis of Vzz holds 1.57 electrons, and the two across it 1.17 each on average; N3's p orbital along the axis of Vzz holds 1.57 electrons, and the two across it 1.17 each on average. These counts move charge from anions to cations, so they compare only between sites with like neighbours, and to about 0.03 electron. In our tests such counts followed large changes of a gradient, but not always those of about 10%."]}, "run_times": {"this_property": ["r²SCAN+rVV10 single point with electric field gradients (64 atoms, 75 k-points): 27 s on 16 vCPUs (AMD EPYC).", "r²SCAN+rVV10 single point (64 atoms, 75 k-points): 43 s on 16 vCPUs (AMD EPYC).", "Together these used 19 vCPU-minutes."]}}